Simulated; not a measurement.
{"formula": "Y4Ni3Ge", "space_group": "Pmm2", "property": "plasma frequency and Fermi velocity", "method": {"name": "r²SCAN", "program": "The DFT code and BoltzTraP2 26.3.1", "known_error": "In our tests on 28 metals, its plasma frequencies missed the measured ones by 13% in the median and were mostly too high, most of all in the magnets Fe and FeSn, at 1.7 and 2.6 times the measured."}, "notes": ["BoltzTraP2 interpolated the bands from 231 irreducible k-points. The sums over the Fermi surface are at 300 K, without spin–orbit coupling. The plasma frequency is Drude's, unscreened. All electrons are taken to have one mean free path λ, which isn't calculated. Correlations that make electrons heavier are left out."], "structure": {"cell": {"a": 3.95, "b": 4.07, "c": 10.42}, "sites": [["Y", "1a", 0, 0, 0], ["Y", "1b", 0, 0.5, 0.285], ["Y", "1c", 0.5, 0, 0.4999], ["Y", "1d", 0.5, 0.5, 0.7761], ["Ni", "1a", 0, 0, 0.7061], ["Ni", "1b", 0, 0.5, 0.577], ["Ni", "1c", 0.5, 0, 0.2148], ["Ge", "1d", 0.5, 0.5, 0.0695]], "relaxed_in": "r²SCAN", "starting_structure": "a calculated one from the Alexandria database"}, "values": {"plasma_frequency_eV": 2.91, "rms_fermi_velocity_1e5_m_per_s": 3.05, "resistivity_times_mean_free_path_1e-16_ohm_m2": 20.4, "lowest_plasma_frequency_eV": 1.7, "highest_plasma_frequency_eV": 3.45, "resistivity_times_mean_free_path_along_best_axis_1e-16_ohm_m2": 15.5, "resistivity_times_mean_free_path_along_worst_axis_1e-16_ohm_m2": 51.2}, "ground_state": {"method": "r²SCAN", "program": "dft", "energy_above_hull_meV_per_atom": 39, "magnetic_order": "none"}, "notes_on_the_results": {"notes": ["The plasma frequency is 3.45 eV along b, 3.25 along a and 1.70 along c, with a root mean square of 2.91. On their own k-mesh, these sums have 0.73 states per eV and atom at the Fermi level.", "The resistivity times λ is 15.5 × 10⁻¹⁶ Ω m² along b, 15.9 along a and 51.2 along c, with a harmonic mean of 20.4."]}, "run_times": {"this_property": ["r²SCAN single point with band energies (8 atoms, 288 k-points, bands at 90 k-points): 33 s on 4 vCPUs (AMD EPYC).", "r²SCAN single point with band energies, 2 runs (8 atoms, 288 k-points): 16 s (bands at 231 k-points) and 22 s (bands at 320 k-points) on 16 vCPUs (AMD EPYC).", "BoltzTraP2, band interpolation and Boltzmann transport, 2 runs (8 atoms, 7 bands): 3 s (90 irreducible k-points) and 3 s (231 irreducible k-points) on 4 vCPUs (AMD EPYC).", "Together these used 13 vCPU-minutes."]}}